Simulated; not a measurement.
{"formula": "GdMoO4F", "space_group": "P2_1/c", "property": "Bader charges", "method": {"name": "r²SCAN, with Bader's analysis of the density", "program": "our DFT code", "known_error": "In our tests on over 100 crystals, our DFT code's and VASP's mean charges of an element differed by 0.01 e in the median, and by about 0.3 e at most, in perchlorates, where our DFT code's match a calculation with all the electrons."}, "notes": ["Sites are numbered by element in the order of the structure's list, and are given only where an element's atoms differ by 0.05 e or more.", "A Bader charge is not an oxidation state: in a salt it's usually smaller, and in an alloy it also counts how the atoms share the space.", "Our own script averages the atoms' charges, and gives any maximum of the density on a bond between two like atoms of a non-metal or metalloid to those atoms.", "The remaining notes are on the crystal's structure and ground state.", "In a wide-gap oxide of Ti, V, Nb, Ta, Mo or W, the gap in r²SCAN is typically 0 to 15% below the measured edge of absorption, by our tests.", "r²SCAN can choose the wrong magnetic order, or give one to a crystal that really has none."], "caution": "The crystal's structure or ground state is in some doubt; see the notes after the results.", "structure": {"cell": {"a": 5.257, "b": 12.41, "c": 6.74, "beta": 112.95}, "sites": [["Gd", "4e", 0.1385, 0.0527, 0.2993], ["Mo", "4e", 0.4223, 0.1428, 0.8701], ["O", "4e", 0.1953, 0.0661, 0.9606], ["O", "4e", 0.2665, 0.6535, 0.4106], ["O", "4e", 0.308, 0.2257, 0.2927], ["O", "4e", 0.4939, 0.0695, 0.6658], ["F", "4e", 0.0459, 0.5991, 0.9616]], "relaxed_in": "r²SCAN", "starting_structure": "a calculated one from the Materials Project"}, "values": {"mean_charges_e": {"Gd": 2.31, "Mo": 2.77, "O": -1.07, "F": -0.79}, "charges_of_unlike_sites_e": {"O1": -1.15, "O2": -0.98, "O3": -1.03, "O4": -1.14}, "mean_basin_volumes_Å3": {"Gd": 13.9, "Mo": 10.3, "O": 15.5, "F": 14.4}}, "ground_state": {"method": "r²SCAN", "program": "our DFT code", "energy_above_hull_meV_per_atom": 0, "magnetic_order": "antiferromagnetic", "kind_of_order_is_decided_in_this_method": false}, "notes_on_the_results": {"notes": ["The remaining notes are on the crystal's structure and ground state.", "The magnetic order is undecided, since the lowest states are too close to rank with confidence."]}, "run_times": {"this_property": ["Our DFT code, r²SCAN single point with Bader charges (28 atoms, 96 k-points, spin-polarised): 2.1 min on 16 vCPUs (AMD EPYC)."]}}